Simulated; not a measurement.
{"formula": "K2MnBr2Cl2", "space_group": "Immm", "property": "refractive index and optical absorption", "method": {"name": "r²SCAN+U+rVV10 by independent particles, moved to HSE06's gap, without excitons, local fields, phonons or spin–orbit coupling", "program": "dft", "known_error": "We have no test on magnets, and in our tests on 54 other crystals with direct gaps over 1.2 eV, it missed the refractive index measured below the gap by 3% on average."}, "notes": ["In a magnet one shift for all transitions is crude, and those within an ion's own shell, which colour many such crystals, are missing.", "The onsets share the error of HSE06's gap. We have no test on such salts of divalent manganese, and in our tests on ten ionic halides without moments, to which it gave 4 to 6 eV, HSE06 was 1.1 to 2.6 eV narrower than the measured band gap.", "The remaining notes are on the crystal's structure and ground state.", "In our tests on five chlorides and bromides, the gap in r²SCAN with a U was up to 1.5 eV too narrow.", "r²SCAN+U+rVV10 can choose the wrong magnetic order, or give one to a crystal that really has none."], "values": {"refractive_index_at_long_wavelengths": 1.72, "electronic_permittivity": 2.98, "refractive_index_at_589_nm": 1.75, "refractive_index_at_589_nm_by_polarisation": {"along a": 1.77, "along b": 1.75, "along c": 1.74}, "birefringence_at_long_wavelengths": 0.027, "birefringence_at_589_nm": 0.032, "abbe_number": 36, "onset_of_direct_absorption_at_1_per_μm_eV": 5.11, "onset_above_band_gap_eV": 0.45, "onset_of_direct_absorption_at_10_per_μm_eV": 5.23, "direct_absorption_at_589_nm_per_μm": 0, "efficiency_of_an_ideal_solar_cell_0.5_μm_thick_by_direct_absorption_percent": 0.0}, "structure": {"cell": {"a": 4.104, "b": 7.179, "c": 13.508}, "sites": [["K", "4i", 0, 0, 0.3442], ["Mn", "2b", 0, 0.5, 0.5], ["Br", "4g", 0, 0.257, 0], ["Cl", "4j", 0.5, 0, 0.1813]], "relaxed_in": "r²SCAN+U+rVV10 (U = 1.7 eV on Mn)", "starting_structure": "a calculated one from the Alexandria database"}, "ground_state": {"method": "r²SCAN+U+rVV10", "program": "dft", "energy_above_hull_meV_per_atom": 47, "magnetic_order": "antiferromagnetic"}, "notes_on_the_results": {"notes": ["Every transition is moved up by 0.74 eV, which makes the least direct gap 4.95 eV, as in HSE06. The band gap in HSE06 is 4.66 eV, and without phonons nothing is absorbed between the two.", "The transition across r²SCAN+U+rVV10's least direct gap is forbidden or nearly so: its Kane energy 2|p|²/m is under 0.01 eV. The first transition at that point whose mean Kane energy is 1 eV or more lies 1.46 eV higher.", "Some polarisation reaches 1 per μm at 5.09 eV, and each has done so by 5.46 eV. But they don't all reach it at once until 5.74 eV. By axis, it is first reached at 5.09 eV along a, 5.16 eV along b and 5.46 eV along c.", "Up to 12 eV, the mean ε₂, smoothed by 0.1 eV, has peaks of 0.37 at 5.2 eV, 2.4 at 6.9 eV and 4.5 at 9.1 eV."]}, "run_times": {"this_property": ["HSE06 single point with band energies (14 atoms, 20 k-points, bands at 5 k-points, spin-polarised): 41 s on 16 vCPUs (Intel Xeon).", "r²SCAN+U+rVV10 single point with independent-particle optics (14 atoms, 96 k-points, 48-point k-mesh for the optics, 142 bands, k·p interpolation between the k-points, spin-polarised): 98 s on 16 vCPUs (Intel Xeon).", "r²SCAN+U+rVV10 single point with independent-particle optics (14 atoms, 96 k-points, 1 k-point for the optics, 45 empty bands, spin-polarised): 45 s on 16 vCPUs (Intel Xeon).", "Together these used 49 vCPU-minutes."]}}